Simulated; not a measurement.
{"formula": "SnF4", "space_group": "I4/mmm", "property": "relaxed structure and ground state", "method": {"name": "vdW-DF2", "program": "VASP 6.6.1", "in_general": "The crystal is relaxed with density functional theory in VASP, a plane-wave PAW code, using vdW-DF2, a nonlocal van der Waals functional, with spin. DFT starts from a learned potential's guess (PET-MAD or PET-OMat) where that lies near the starting structure, and from the starting structure too where the guess goes far. A few collinear magnetic orders are tried wherever a moment survives, and the relaxation keeps the starting symmetry unless such an order lowers it. All this is at 0 K, for perfectly ordered crystals, without zero-point energy, spin–orbit coupling or a Hubbard U. VASP gives the energies, forces and stresses, and our own optimiser moves the atoms and the cell, with the stress corrected for the finite cutoff."}, "structure": {"cell": {"a": 4.192, "c": 8.077}, "sites": [["Sn", "2a", 0, 0, 0], ["F", "4c", 0, 0.5, 0], ["F", "4e", 0, 0, 0.2393]], "relaxed_in": "vdW-DF2", "starting_structure": "a measured one from the Crystallography Open Database", "before_relaxation": {"space_group": "I4/mmm", "cell": {"a": 4.05, "c": 7.93}, "sites": [["Sn", "2a", 0, 0, 0], ["F", "4c", 0, 0.5, 0], ["F", "4e", 0, 0, 0.237]]}}, "values": {"volume_Å3_per_atom": 14.19, "density_g_per_cm3": 4.56, "formation_energy_eV_per_atom": -2.488, "band_gap_eV": 2.8, "least_direct_gap_eV": 2.97, "magnetic_order": "none"}, "measured": ["Measured at an unlisted temperature: a = 4.050 Å and c = 7.930 Å (Naturwissenschaften 49, 254, 1962; COD 1528582). The relaxed volume is 9.1% larger. In the measured cell, the relaxed fractional coordinates put every atom within 0.02 Å of its measured place."], "notes_on_the_results": {"notes": ["Relaxed SnF₄: space group I4/mmm, 5 atoms in the primitive cell, 14.19 Å³ per atom, 4.56 g/cm³", "Neighbours: Sn has 6 F (2 at 1.93 and 4 at 2.10 Å) [SnF₆ octahedron]. F1 has 2 Sn at 2.10 Å (180° apart). F2 has 1 Sn at 1.93 Å.", "The strongest bonds, judged by their lengths, form layers, and the shortest contact between those is F–F at 2.97 Å.", "Formation energy: −2.488 eV per atom, from grey Sn (space group Fd-3m) and F₂ molecules.", "Magnetism: no moments survive from a start with parallel spins.", "Band gap (vdW-DF2): 2.80 eV, indirect, from the zone-boundary point k = (0.5, 0.5, 0) to Γ. The least direct gap is 2.97 eV, at Γ. Here k is in the reciprocal axes of the conventional cell."]}, "run_times": {"this_calculation": ["VASP, vdW-DF2 single point (5 atoms, 75 k-points, spin-polarised, light settings): 18 s on 16 vCPUs (Intel Xeon).", "The learned potential PET-OMat, finite-difference Hessian to precondition DFT's relaxation, 2 runs (5 atoms): 7 to 8 s each on 4 vCPUs (AMD EPYC).", "VASP, vdW-DF2 relaxation, 2 runs (5 atoms): 45 s (75 k-points, 4 steps) and 58 s (245 k-points, 3 steps) on 16 vCPUs.", "VASP, vdW-DF2 single point with band energies (5 atoms, 128 k-points, bands at 98 k-points): 29 s on 16 vCPUs (AMD EPYC).", "Together these used 41 vCPU-minutes."]}}